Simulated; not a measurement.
{"formula": "Y2ScSi2", "space_group": "Immm", "property": "electric field gradients and quadrupole couplings", "method": {"name": "r²SCAN", "program": "dft", "known_error": "In our tests on 74 crystals, none a known magnet or with a U, 83 quadrupole couplings lay typically 10% from the measured ones, but small ones can be far off, and in four salts with nearly degenerate d orbitals Fe's Mössbauer splittings were mostly 1.6 to 3 times too large."}, "notes": ["The gradients are for atoms at rest. Vzz is the tensor's principal value of largest size. A coupling is the size of eQVzz/h, for the isotope's tabulated quadrupole moment Q (Stone, IAEA, INDC(NDS)-0833, 2021).", "The gradients are those of the magnetic state, whose order, uneven filling of the orbitals or slight distortion can give a site a gradient or an asymmetry that the structure's symmetry forbids. Where it makes a site's atoms differ, the largest is given. An NQR line leaves out the hyperfine field of that order, which would split it.", "The remaining notes are on the crystal's structure and ground state.", "r²SCAN can give a metal moments that are too large, or that the real one lacks, and can choose the wrong order."], "caution": "Some of these results are doubtful; see the notes after them.", "structure": {"cell": {"a": 4.19, "b": 6.004, "c": 8.935}, "sites": [["Y", "4i", 0, 0, 0.2967], ["Sc", "2b", 0, 0.5, 0.5], ["Si", "4g", 0, 0.2932, 0]], "relaxed_in": "r²SCAN", "starting_structure": "a calculated one from the Alexandria database"}, "values": {"sites": {"Y": {"Vzz_1e21_V_per_m2": -2.05, "asymmetry": 0.99}, "Sc": {"Vzz_1e21_V_per_m2": 3.9, "asymmetry": 0.49, "Vzz_axis": "along c", "isotope": "45Sc", "quadrupole_coupling_size_MHz": 20.8, "highest_NQR_line_MHz": 4.34}, "Si": {"Vzz_1e21_V_per_m2": -3.06, "asymmetry": 0.87}}}, "ground_state": {"method": "r²SCAN", "program": "dft", "energy_above_hull_meV_per_atom": 47, "magnetic_order": "antiferromagnetic"}, "notes_on_the_results": {"notes": ["At Y and Si, a coarser mesh of k-points may change the gradient by up to a quarter, or by 0.04 × 10²¹ V/m² where it is small.", "Where the asymmetry is near 1, Vzz's sign and axis say little.", "The remaining notes are on the crystal's structure and ground state.", "The crystal lies 47 meV per atom above another structure of this formula, one built by analogy with a form of Sm₂ScSi₂, in space group P4/mbm."]}, "run_times": {"this_property": ["r²SCAN single point with electric field gradients, 2 runs (10 atoms, spin-polarised): 63 s (960 k-points) and 1.9 min (1,920 k-points) on 16 vCPUs (AMD EPYC)."]}}